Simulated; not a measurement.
{"material": "amorphous SiO₂/largely crystalline HfO₂ with an oxide layer of 75% Nb and 25% Te", "family": "dipole layers between amorphous silica and largely crystalline hafnia", "design": {"dopant": "Te", "codopant": "Nb", "share": 75}, "added_cations_1e14_per_cm2": {"Nb": 5.44, "Te": 1.81}, "method": "Learned potentials made this structure. NEP89 quenched the two films, and PET-MAD relaxed them, and then, with every mass set to 25 u, melted the middle of the stack at 5000 K, held it at 3200 K for 4.5 ps, cooled it to 1400 K in 9 ps and then to 100 K, and relaxed it. r²SCAN at 500 eV (PAW, Γ point, dipole correction) then relaxed it for up to 12 steps, towards 0.12 eV/Å. Atoms tagged 0 stayed where the potentials put them, and those tagged 2 moved as one body. The undoped stacks' and crystalline oxides' values were calculated beforehand in the DFT code, with the same PAW files. A threshold shift is the vacuum step of a blank, which is the same stack with a layer of HfO₂, less this stack's.", "check_against_measurements": "This method missed its check: for six elements, differences between mean shifts were 0.32 V off, where 0.25 was allowed and predicting no change gives 0.44. That supports a large change's direction, and not its size. The other quantities are unchecked. No measured shift was compared for Nb. No measured shift was compared for Te.", "limits": "There is no silicon channel, gate metal or fixed charge, and the layer was put at the interface by hand. The potentials have no explicit long-range electrostatics. PET-MAD's energies favour large dipoles more than r²SCAN's do, so it probably exaggerates differences between layers. The slab's free faces can set its gap. The melt's height is fixed by an assumed volume for each oxide, which the added thickness mostly repeats.", "note": "This is one small glass. Its step scatters from glass to glass by 0.6 to 1.2 V, depending on the layer, so only the mean of many is a prediction. A state's shares are as the DFT code divides it among the atoms, and another division would give other shares.", "zero_of_the_shifts": "The blank only adds HfO₂ to HfO₂, which should shift nothing, yet its vacuum step lies 0.26 ± 0.05 V from that of the stack with no layer, for an unknown cause. So the zero of these shifts is unsure by about that much, and those from the blank were mostly more negative than the measured ones.", "threshold_shift_of_all_cells_V": {"mean": -0.487, "standard_error": 0.064, "cells": 126, "mean_from_the_stack_with_no_layer": -0.21}, "r2SCAN": {"vacuum_step_hafnia_less_silica_eV": -1.833, "slab_gap_eV": 3.393, "highest_filled_state_shares": {"O": 0.8, "Si": 0.0, "Hf": 0.04, "Nb": 0.01, "Te": 0.14}, "lowest_empty_state_shares": {"O": 0.32, "Si": 0.0, "Hf": 0.09, "Nb": 0.58, "Te": 0.0}, "threshold_shift_V": 0.917, "largest_force_left_eV_per_angstrom": 0.038, "dopants": {"Nb": {"effective_coordination_number": 4.72, "oxygen_bond_angstrom": 1.918, "share_of_its_oxygens_on_Si": 0.33, "share_of_its_oxygens_on_Hf": 0.57}, "Te": {"effective_coordination_number": 4.04, "oxygen_bond_angstrom": 1.998, "share_of_its_oxygens_on_Si": 0.11, "share_of_its_oxygens_on_Hf": 0.67}}, "Si_O_Si_bridges": 43, "oxygens_on_one_Si": 10, "O_O_bonds": 0}, "structure_from_the_learned_potentials": {"cell_angstrom": [10.5, 10.5, 30.0], "elements": "O O O O O O O O O O Si O O Si O Si O Si Si Si O O Si O Si Si O O O O O O O O O Si Si Si Si O O O O Si Si Si Si O O O O O O Si O Si Si Si O Si Si O O O Si O O O O O O O O O Hf O O Hf O O O O Hf Hf O Hf Hf O O O O O O O Hf Hf Hf O O O Hf O O O O Hf O O O O O Hf Hf O O O O Hf O O O Hf Hf O O Hf Hf O O O Hf O Hf O O Hf Hf O Hf O Hf O O O O O O O O O O Nb O O Te O O Nb O Nb Nb O O Te O O O Nb Nb O O", "tags": "111111010110011001101100110001111110100000001100101011010100010101000000212212122222111121121111122112211112221212222211212122112222211111212211111111111111111111111111111", "positions_angstrom": [[2.442, 4.596, 10.707], [2.478, 8.511, 13.876], [8.539, 9.512, 10.153], [9.556, 1.162, 12.287], [10.273, 4.489, 10.582], [9.248, 4.757, 15.416], [4.453, 9.65, 6.784], [9.432, 9.627, 17.65], [8.537, 1.467, 6.335], [8.712, 6.856, 10.653], [3.16, 5.7, 11.635], [7.376, 3.233, 5.022], [0.946, 4.693, 7.024], [1.384, 7.362, 13.458], [5.764, 0.263, 10.694], [6.876, 3.673, 8.946], [5.668, 2.308, 6.547], [5.587, 0.478, 12.3], [0.637, 1.003, 11.927], [7.638, 4.477, 6.063], [7.624, 4.586, 10.045], [6.985, 2.112, 9.393], [7.037, 1.801, 5.808], [3.736, 7.984, 8.843], [8.297, 4.756, 14.07], [9.938, 10.098, 9.559], [4.227, 7.091, 6.436], [0.634, 2.072, 6.616], [2.06, 8.692, 6.918], [1.612, 0.487, 13.126], [2.0, 6.74, 12.086], [3.891, 5.048, 12.939], [4.356, 3.589, 15.766], [0.552, 10.477, 10.675], [7.905, 8.491, 12.459], [10.15, 5.696, 7.048], [7.832, 8.217, 10.856], [1.544, 3.213, 7.354], [5.978, 0.838, 9.195], [6.539, 0.26, 5.431], [0.088, 8.867, 8.75], [5.784, 6.479, 8.413], [7.687, 3.846, 7.561], [4.573, 2.698, 7.673], [1.178, 3.643, 10.397], [5.033, 7.268, 9.625], [0.469, 8.68, 7.168], [9.09, 5.178, 5.923], [4.352, 6.38, 10.773], [5.279, 3.87, 8.588], [3.031, 1.132, 17.66], [10.352, 9.984, 6.392], [1.167, 2.455, 11.473], [8.431, 1.77, 13.259], [9.738, 0.863, 8.523], [8.823, 7.757, 13.587], [5.798, 6.813, 6.806], [9.044, 5.408, 10.02], [4.536, 1.378, 8.629], [9.944, 0.983, 6.922], [3.575, 8.362, 7.254], [6.291, 8.061, 10.322], [6.461, 5.6, 5.977], [6.962, 1.143, 12.916], [6.073, 9.755, 6.647], [4.243, 1.281, 12.771], [9.519, 5.755, 8.541], [6.605, 8.215, 6.495], [3.15, 3.108, 7.013], [6.627, 10.364, 8.063], [1.504, 2.949, 8.941], [10.481, 7.232, 6.651], [4.583, 1.316, 23.16], [0.959, 10.18, 15.893], [1.081, 8.037, 24.55], [1.078, 9.291, 22.967], [6.453, 9.234, 16.941], [6.33, 5.453, 23.449], [4.615, 0.246, 19.525], [1.083, 6.566, 23.162], [6.329, 4.078, 24.92], [8.077, 9.293, 22.967], [9.83, 5.454, 23.45], [4.582, 2.786, 24.551], [6.359, 5.239, 21.339], [1.226, 3.869, 20.952], [9.78, 0.85, 19.195], [9.852, 4.654, 21.232], [8.08, 6.569, 23.16], [3.046, 7.946, 20.663], [8.363, 2.298, 19.779], [1.084, 4.04, 22.97], [6.334, 0.045, 21.328], [1.929, 7.207, 16.685], [4.699, 9.191, 20.881], [1.03, 8.905, 20.836], [4.647, 10.245, 17.361], [2.832, 1.638, 24.977], [2.83, 4.079, 24.928], [7.726, 5.05, 19.221], [7.975, 3.947, 20.858], [9.826, 1.64, 24.977], [2.832, 6.89, 24.978], [0.777, 2.27, 19.774], [1.902, 4.715, 17.231], [6.392, 6.6, 19.666], [7.929, 10.422, 19.417], [6.33, 9.33, 24.925], [8.081, 1.321, 23.151], [4.581, 6.568, 23.158], [2.777, 10.375, 21.303], [9.828, 0.203, 23.45], [4.386, 4.069, 20.694], [6.329, 6.887, 24.977], [9.83, 6.889, 24.976], [4.586, 9.292, 22.965], [4.578, 4.041, 22.969], [2.83, 0.204, 23.45], [9.981, 1.771, 17.395], [1.065, 10.244, 19.186], [1.08, 1.316, 23.167], [2.648, 1.278, 19.744], [4.582, 8.037, 24.549], [1.15, 7.658, 19.15], [2.831, 9.33, 24.919], [8.08, 2.787, 24.546], [0.86, 8.822, 17.42], [10.019, 7.358, 16.788], [8.081, 4.045, 22.964], [6.335, 1.636, 24.974], [8.08, 8.038, 24.551], [9.829, 4.081, 24.921], [6.333, 0.201, 23.449], [2.859, 2.618, 21.302], [1.508, 2.523, 15.6], [2.962, 3.061, 17.011], [8.216, 8.946, 20.864], [7.902, 7.882, 19.039], [1.08, 2.789, 24.554], [7.431, 6.393, 17.0], [2.831, 5.451, 23.454], [9.825, 9.331, 24.922], [5.033, 8.098, 19.053], [2.7, 5.208, 21.228], [9.004, 1.377, 14.74], [6.394, 7.946, 21.199], [9.864, 10.463, 21.192], [8.342, 8.277, 15.051], [9.98, 4.942, 17.803], [10.412, 8.055, 13.292], [4.553, 6.451, 15.447], [4.847, 4.992, 14.602], [3.056, 9.013, 17.881], [6.05, 2.787, 20.622], [3.145, 7.247, 18.78], [8.618, 6.145, 13.336], [9.848, 7.896, 21.13], [0.136, 1.315, 15.755], [1.127, 6.09, 14.475], [0.681, 5.85, 16.343], [8.073, 8.325, 17.016], [5.021, 9.543, 12.934], [3.492, 3.158, 19.029], [8.217, 4.663, 17.278], [4.775, 5.474, 19.308], [6.736, 4.751, 14.516], [6.023, 1.322, 17.868], [6.528, 1.21, 19.634], [3.377, 10.221, 13.736], [8.475, 3.407, 13.18], [4.008, 0.003, 15.441]]}, "structure_after_r2SCAN": {"cell_angstrom": [10.5, 10.5, 30.0], "elements": "O O O O O O O O O O Si O O Si O Si O Si Si Si O O Si O Si Si O O O O O O O O O Si Si Si Si O O O O Si Si Si Si O O O O O O Si O Si Si Si O Si Si O O O Si O O O O O O O O O Hf O O Hf O O O O Hf Hf O Hf Hf O O O O O O O Hf Hf Hf O O O Hf O O O O Hf O O O O O Hf Hf O O O O Hf O O O Hf Hf O O Hf Hf O O O Hf O Hf O O Hf Hf O Hf O Hf O O O O O O O O O O Nb O O Te O O Nb O Nb Nb O O Te O O O Nb Nb O O", "tags": "111111010110011001101100110001111110100000001100101011010100010101000000212212122222111121121111122112211112221212222211212122112222211111212211111111111111111111111111111", "positions_angstrom": [[2.408, 4.578, 10.711], [2.26, 8.462, 13.812], [8.484, 9.506, 10.092], [9.391, 1.234, 12.224], [10.249, 4.502, 10.585], [8.994, 4.699, 15.32], [4.453, 9.65, 6.784], [9.059, 9.499, 17.577], [8.537, 1.467, 6.335], [8.689, 6.876, 10.64], [3.038, 5.745, 11.616], [7.376, 3.233, 5.022], [0.946, 4.693, 7.024], [1.171, 7.308, 13.385], [5.694, 0.214, 10.657], [6.876, 3.673, 8.946], [5.668, 2.308, 6.547], [5.406, 0.417, 12.243], [0.48, 1.032, 11.918], [7.638, 4.477, 6.063], [7.611, 4.599, 10.042], [6.98, 2.112, 9.411], [7.037, 1.801, 5.808], [3.736, 7.984, 8.843], [8.027, 4.745, 13.986], [9.9, 10.086, 9.542], [4.227, 7.091, 6.436], [0.634, 2.072, 6.616], [2.06, 8.692, 6.918], [1.393, 0.496, 13.156], [1.807, 6.744, 11.991], [3.702, 5.16, 12.986], [4.093, 3.536, 15.754], [0.452, 10.46, 10.711], [7.776, 8.531, 12.401], [10.15, 5.696, 7.048], [7.779, 8.223, 10.808], [1.544, 3.213, 7.354], [5.978, 0.838, 9.195], [6.539, 0.26, 5.431], [0.088, 8.867, 8.75], [5.784, 6.479, 8.413], [7.687, 3.846, 7.561], [4.573, 2.698, 7.673], [1.14, 3.638, 10.388], [4.998, 7.246, 9.621], [0.469, 8.68, 7.168], [9.09, 5.178, 5.923], [4.264, 6.401, 10.779], [5.279, 3.87, 8.588], [2.712, 1.019, 17.598], [10.352, 9.984, 6.392], [1.08, 2.449, 11.46], [8.21, 1.781, 13.171], [9.738, 0.863, 8.523], [8.6, 7.734, 13.546], [5.798, 6.813, 6.806], [9.027, 5.423, 10.015], [4.536, 1.378, 8.629], [9.944, 0.983, 6.922], [3.575, 8.362, 7.254], [6.241, 8.05, 10.305], [6.461, 5.6, 5.977], [6.758, 1.118, 12.875], [6.073, 9.755, 6.647], [4.032, 1.206, 12.658], [9.519, 5.755, 8.541], [6.605, 8.215, 6.495], [3.15, 3.108, 7.013], [6.627, 10.364, 8.063], [1.504, 2.949, 8.941], [10.481, 7.232, 6.651], [4.204, 1.085, 23.076], [0.616, 10.066, 15.82], [0.702, 7.806, 24.466], [0.699, 9.06, 22.883], [6.107, 9.083, 16.898], [5.95, 5.222, 23.365], [4.243, 0.054, 19.466], [0.704, 6.335, 23.078], [5.95, 3.847, 24.836], [7.698, 9.062, 22.883], [9.451, 5.223, 23.366], [4.203, 2.554, 24.467], [6.011, 5.054, 21.25], [0.874, 3.676, 20.86], [9.391, 0.673, 19.107], [9.486, 4.453, 21.16], [7.701, 6.338, 23.076], [2.658, 7.745, 20.558], [7.978, 2.11, 19.706], [0.704, 3.809, 22.886], [5.947, -0.163, 21.25], [1.592, 7.135, 16.558], [4.315, 8.974, 20.792], [0.654, 8.713, 20.743], [4.292, 10.107, 17.284], [2.453, 1.407, 24.893], [2.451, 3.848, 24.844], [7.384, 4.849, 19.106], [7.613, 3.764, 20.766], [9.446, 1.408, 24.893], [2.453, 6.658, 24.894], [0.371, 2.054, 19.764], [1.606, 4.632, 17.074], [6.027, 6.402, 19.566], [7.538, 10.239, 19.344], [5.951, 9.098, 24.841], [7.702, 1.09, 23.067], [4.201, 6.337, 23.074], [2.388, 10.171, 21.219], [9.449, -0.028, 23.366], [4.01, 3.891, 20.609], [5.95, 6.656, 24.892], [9.451, 6.658, 24.892], [4.207, 9.061, 22.881], [4.198, 3.81, 22.885], [2.451, -0.028, 23.366], [9.688, 1.643, 17.338], [0.692, 10.078, 19.098], [0.7, 1.085, 23.083], [2.252, 1.092, 19.66], [4.203, 7.806, 24.465], [0.785, 7.499, 19.034], [2.452, 9.099, 24.834], [7.701, 2.556, 24.462], [0.494, 8.705, 17.324], [9.675, 7.232, 16.692], [7.701, 3.814, 22.88], [5.956, 1.405, 24.89], [7.7, 7.807, 24.467], [9.45, 3.85, 24.837], [5.954, -0.03, 23.365], [2.492, 2.409, 21.237], [1.23, 2.424, 15.533], [2.654, 2.965, 16.929], [7.842, 8.746, 20.776], [7.542, 7.693, 18.957], [0.701, 2.558, 24.47], [7.111, 6.235, 16.903], [2.452, 5.22, 23.37], [9.446, 9.099, 24.838], [4.654, 7.892, 18.976], [2.346, 5.017, 21.18], [8.75, 1.397, 14.666], [6.017, 7.742, 21.112], [9.485, 10.25, 21.101], [8.032, 8.211, 14.991], [9.68, 4.845, 17.719], [10.199, 8.016, 13.3], [4.324, 6.419, 15.584], [4.601, 5.0, 14.662], [2.699, 8.879, 17.82], [5.672, 2.606, 20.557], [2.758, 7.09, 18.65], [8.357, 6.134, 13.264], [9.477, 7.7, 21.036], [-0.147, 1.226, 15.689], [0.9, 6.004, 14.357], [0.365, 5.754, 16.21], [7.72, 8.176, 16.944], [4.841, 9.493, 12.89], [2.969, 3.064, 18.987], [7.936, 4.533, 17.181], [4.449, 5.24, 19.2], [6.483, 4.745, 14.484], [5.636, 1.176, 17.822], [6.139, 1.024, 19.587], [3.165, 10.166, 13.65], [8.193, 3.415, 13.076], [3.74, -0.045, 15.37]]}, "run_times": ["melt and quench of 2 cells with the learned potential PET-MAD, 64 runs (171 atoms): 3,088 to 7,959 s each on 4 vCPUs (AMD EPYC, Intel Xeon).", "r²SCAN relaxation, 128 runs (171 atoms): 127 to 1,144 s each on 16 vCPUs (AMD EPYC, Intel Xeon).", "HSE06 single point, 4 runs (171 atoms): 452 to 833 s each on 16 vCPUs (AMD EPYC, Intel Xeon)."]}